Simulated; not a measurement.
{"formula": "Ca3Sb2", "space_group": "P-3m1", "property": "large polarons", "method": {"name": "r²SCAN+rVV10, by Fröhlich's model and Feynman's solution of it, from the band masses, the Born charges and the vibrations at Γ, with the response to a field in r²SCAN", "program": "dft", "known_error": "In our tests on six simple semiconductors and halides, the electrons' coupling lay within 20% of the value that follows from measurements in five (listed by Devreese, arXiv:cond-mat/0004497) and was half of it in CuCl (whose measured phonon we took from memory), and holes, edges of d or f bands and compounds of Pb, Bi or Po weren't tested."}, "notes": ["Spin–orbit coupling is left out. Where an edge is made of the levels of Sb, other than s levels, it can change that carrier's mass severalfold, and the other values change with the mass.", "Masses are in electron masses, at the polar phonons' energy from each band edge, and α is the Fröhlich coupling. The model leaves out short-range forces, which can trap a carrier whatever its α.", "The remaining notes are on the crystal's structure and ground state.", "Without spin–orbit coupling, a narrow gap in r²SCAN+rVV10 of a compound of Sb, Te, Hg or Tl can be too wide as well as too narrow."], "caution": "Some of these results are doubtful; see the notes after them.", "values": {"electron_frohlich_coupling": 1.08, "electron_polaron_binding_meV": 26, "electron_polaron_mass_m_e": 0.72, "hole_frohlich_coupling": 0.952, "hole_polaron_binding_meV": 23, "hole_polaron_mass_m_e": 0.47, "mean_longitudinal_polar_phonon_meV": 24}, "structure": {"cell": {"a": 5.123, "c": 7.342}, "sites": [["Ca", "1a", 0, 0, 0], ["Ca", "2d", "1/3", "2/3", 0.337], ["Sb", "2d", "1/3", "2/3", 0.7779]], "relaxed_in": "r²SCAN+rVV10", "starting_structure": "a guess, made by putting other elements into another crystal's structure, and relaxing or resizing it with learned potentials"}, "ground_state": {"method": "r²SCAN+rVV10", "program": "dft", "energy_above_hull_meV_per_atom": 31, "magnetic_order": "none"}, "notes_on_the_results": {"notes": ["ε∞ is 7.85 and ε₀ is 14.6, and 1/ε∞ − 1/ε₀, as a mean over directions, is 0.0583. The longitudinal polar modes that screen most lie between 19 and 28 meV.", "Electrons, at K: the conductivity mass is 0.59, and α uses ⟨√m⟩² = 0.60. Summed over the polar modes, α is 1.08, and with a mean phonon of 24 meV the length √(ħ/2mω) is 16.3 Å. The polaron is bound by 26.2 meV, and its mass is 0.72. Another valley at M, 0.05 eV further from the gap, is left out.", "Holes, at Γ: the conductivity mass is 0.37, and α uses ⟨√m⟩² = 0.48. Summed over the polar modes, α is 0.95, and with a mean phonon of 24 meV the length √(ħ/2mω) is 18.1 Å. The polaron is bound by 23.3 meV, and its mass is 0.47. With the band's anisotropy, the coupling is taken to add to the polaron's mass as α = 1.30 would in a round band. By direction and band, the masses run from about 0.16 to 1.0 or more, so one mass stands for them only roughly.", "With so narrow a calculated gap, ε∞ and a light band's mass can be far off, and the polarons' values with them.", "The remaining notes are on the crystal's structure and ground state.", "Another structure of this formula, one built by analogy with a form of Ca₂CdSb₂, in space group Pnma, lies 28 meV per atom below the crystal."]}, "run_times": {"this_property": ["r²SCAN+rVV10 finite-difference Γ-point phonons with their ground state (5 atoms, 108 k-points): 26 s on 16 vCPUs (Intel Xeon).", "r²SCAN DFPT permittivity and Born charges with their ground state (5 atoms, 108 k-points, 240-point k-mesh for the density and further k-points of its own for the field's response): 46 s on 4 vCPUs (Intel Xeon).", "r²SCAN+rVV10 single point with band energies, 5 runs (5 atoms, 75 k-points): from 8 s (bands at 7 k-points) to 15 s (bands at 56 k-points) on 4 vCPUs (Intel Xeon), summing to 51 s.", "Together these used 13 vCPU-minutes."]}}